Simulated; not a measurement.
{"formula": "SrGa2S4", "space_group": "Fddd", "property": "spin–orbit splittings at the band edges", "method": {"name": "r²SCAN with spin–orbit coupling", "program": "dft", "known_error": "In our tests on 11 semiconductors with no atom heavier than tellurium, r²SCAN's split-off energies were typically 5% under the measured ones (in Carrier and Wei, arXiv:cond-mat/0403409), while its gaps are usually too narrow, and its spin splittings have had only one test against measurement (Sakano et al., arXiv:1205.3005)."}, "notes": ["The bands, and so the gap, were made self-consistent with spin–orbit coupling, with no atom moved.", "The crystal has an inversion, which with time reversal keeps every level twofold, so no band's spins are split.", "Coordinates of k are in the reciprocal axes of the conventional cell.", "The remaining notes are on the crystal's structure and ground state.", "The gap in r²SCAN is typically 20 to 30% too narrow, by our tests."], "structure": {"origin_choice": 2, "cell": {"a": 12.257, "b": 20.592, "c": 21.041}, "sites": [["Sr", "8a", 0.125, 0.125, 0.125], ["Sr", "8b", 0.125, 0.125, 0.625], ["Sr", "16g", 0.125, 0.125, 0.3733], ["Ga", "32h", 0.0858, 0.3037, 0.2498], ["Ga", "32h", 0.1235, 0.2627, 0.7505], ["S", "32h", 0.0011, 0, 0.9182], ["S", "32h", 0.0012, 0.2503, 0.6685], ["S", "32h", 0.0062, 0.3451, 0.499], ["S", "32h", 0.0149, 0.0773, 0.751]], "relaxed_in": "r²SCAN", "starting_structure": "a calculated one from the Materials Project"}, "values": {"r²SCAN_gap_without_the_coupling_eV": 3.27, "r²SCAN_gap_with_the_coupling_eV": 3.27, "valence_top_at": "near k = (0, 0.67, 0)", "conduction_bottom_at": "near k = (0, 0.17, 0)", "valence_spin_splitting_meV": 0, "valence_spin_splitting_coefficient_α_eV_Å": 0, "conduction_spin_splitting_meV": 0, "conduction_spin_splitting_coefficient_α_eV_Å": 0}, "measured": ["Measured: band gap 4.4 eV (orthorhombic).", "Measured: band gap 3.93 eV (orthorhombic layered, powder, UV-vis-NIR diffuse reflectance)."], "ground_state": {"method": "r²SCAN", "program": "dft", "energy_above_hull_meV_per_atom": 0, "magnetic_order": "none"}, "notes_on_the_results": {"notes": ["Without the coupling, neither edge is a threefold level that lies clear of the other bands, so no split-off energy is given."]}, "run_times": {"this_property": ["r²SCAN+SOC single point with band energies (56 atoms, 2×2×2 k-mesh, with a search for the band edges over many further k-points): 77 s on 16 vCPUs (AMD EPYC)."]}}